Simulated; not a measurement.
{"formula": "La4PTe3", "space_group": "Cmmm", "property": "electric field gradients and quadrupole couplings", "method": {"name": "r²SCAN+rVV10", "program": "dft", "known_error": "In our tests on 74 crystals, 83 quadrupole couplings of various elements lay typically 10% from the measured ones, and within 25% four times in five, though small ones can be far off."}, "notes": ["The gradients are for atoms at rest. Vzz is the tensor's principal value of largest size. A coupling is the size of eQVzz/h, for the isotope's tabulated quadrupole moment Q (Stone, IAEA, INDC(NDS)-0833, 2021). A site's number counts its element's sites in the structure's order.", "Spin–orbit coupling is left out, which can move the gradients at and beside Te. In our tests it moved some heavy elements' by next to nothing, and Bi's in Bi₂Se₃ by over half."], "caution": "Some of these results are doubtful; see the notes after them.", "values": {"sites": {"La1": {"Vzz_1e21_V_per_m2": 1.55, "asymmetry": 0.06, "Vzz_axis": "along b (towards a neighbouring Te)", "isotope": "139La", "quadrupole_coupling_size_MHz": 7.74, "highest_NQR_line_MHz": 1.66}, "La2": {"Vzz_1e21_V_per_m2": -1.85, "asymmetry": 0.48, "Vzz_axis": "along b (towards a neighbouring P)", "isotope": "139La", "quadrupole_coupling_size_MHz": 9.21, "highest_NQR_line_MHz": 1.93}, "P": {"Vzz_1e21_V_per_m2": 0.33, "asymmetry": 0.07}, "Te1": {"Vzz_1e21_V_per_m2": -1.82, "asymmetry": 0.09}, "Te2": {"Vzz_1e21_V_per_m2": -0.88, "asymmetry": 0.26}}}, "structure": {"cell": {"a": 9.12, "b": 12.735, "c": 4.442}, "sites": [["La", "4g", 0.2788, 0, 0], ["La", "4j", 0, 0.267, 0.5], ["P", "2c", 0.5, 0, 0.5], ["Te", "2d", 0, 0, 0.5], ["Te", "4e", 0.25, 0.25, 0]], "relaxed_in": "r²SCAN+rVV10", "starting_structure": "a calculated one from the Alexandria database"}, "ground_state": {"method": "r²SCAN+rVV10", "program": "dft", "energy_above_hull_meV_per_atom": 6, "magnetic_order": "none"}, "notes_on_the_results": {"notes": ["At P, Te1 and Te2, a coarser mesh of k-points may change the gradient by up to a quarter, or by 0.04 × 10²¹ V/m² where it is small."]}, "run_times": {"this_property": ["r²SCAN+rVV10 single point with electric field gradients, 2 runs (8 atoms): 30 s (686 k-points) and 38 s (1,620 k-points) on 16 vCPUs (Intel Xeon)."]}}